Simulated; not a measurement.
{"formula": "ZnMnO3", "space_group": "Pnma", "property": "electric field gradients and quadrupole couplings", "method": {"name": "r²SCAN+U (U = 1.7 eV on Mn)", "program": "dft", "known_error": "In our tests on 74 crystals, none a known magnet or with a U, 83 quadrupole couplings lay typically 10% from the measured ones, but small ones can be far off, and in four salts with nearly degenerate d orbitals Fe's Mössbauer splittings were mostly 1.6 to 3 times too large."}, "notes": ["The gradients are for atoms at rest. Vzz is the tensor's principal value of largest size. A coupling is the size of eQVzz/h, for the isotope's tabulated quadrupole moment Q (Stone, IAEA, INDC(NDS)-0833, 2021). A site's number counts its element's sites in the structure's order.", "The gradients are those of the magnetic state, whose order, uneven filling of the orbitals or slight distortion can give a site a gradient or an asymmetry that the structure's symmetry forbids. Where it makes a site's atoms differ, the largest is given. An NQR line leaves out the hyperfine field of that order, which would split it.", "The remaining notes are on the crystal's structure and ground state.", "In our tests on oxides, the gap in r²SCAN with a U missed measured ones by 0.5 eV on average, and was about as often too wide as too narrow.", "r²SCAN+U can choose the wrong magnetic order, or give one to a crystal that really has none."], "values": {"sites": {"Zn": {"Vzz_1e21_V_per_m2": -4.32, "asymmetry": 0.13, "isotope": "67Zn", "quadrupole_coupling_size_MHz": 12.7, "highest_NQR_line_MHz": 3.81}, "Mn": {"Vzz_1e21_V_per_m2": 2.53, "asymmetry": 0.38, "Vzz_axis": "at 80° to its shortest bond (to O)", "isotope": "55Mn", "quadrupole_coupling_size_MHz": 20.2, "highest_NQR_line_MHz": 5.89}, "O1": {"Vzz_1e21_V_per_m2": 7.29, "asymmetry": 0.4, "isotope": "17O", "quadrupole_coupling_size_MHz": 4.51, "highest_NQR_line_MHz": 1.32}, "O2": {"Vzz_1e21_V_per_m2": 8.04, "asymmetry": 0.76, "isotope": "17O", "quadrupole_coupling_size_MHz": 4.97, "highest_NQR_line_MHz": 1.37}}}, "structure": {"cell": {"a": 5.081, "b": 7.271, "c": 4.986}, "sites": [["Zn", "4c", 0.0453, 0.25, 0.4936], ["Mn", "4a", 0, 0, 0], ["O", "4c", 0.4402, 0.25, 0.6175], ["O", "8d", 0.1884, 0.562, 0.684]], "relaxed_in": "r²SCAN+U (U = 1.7 eV on Mn)", "starting_structure": "a calculated one from the Materials Project"}, "ground_state": {"method": "r²SCAN+U", "program": "dft", "energy_above_hull_meV_per_atom": 95, "magnetic_order": "antiferromagnetic"}, "notes_on_the_results": {"notes": ["By Löwdin's projections, Mn's d orbitals hold 4.97 electrons, and dxy + dx²−y² − (dxz + dyz)/2 − dz² is +0.01, with z along the axis of Vzz. These counts move charge from anions to cations, so they compare only between sites with like neighbours, and to about 0.03 electron. A positive imbalance makes Vzz more positive, but uneven p orbitals, which aren't counted, often outweigh it.", "The remaining notes are on the crystal's structure and ground state.", "Another structure of this formula, one from the Materials Project in space group R-3, lies 88 meV per atom below the crystal."]}, "run_times": {"this_property": ["r²SCAN+U single point with electric field gradients (20 atoms, 216 k-points, spin-polarised): 66 s on 16 vCPUs (Intel Xeon).", "r²SCAN+U single point (20 atoms, 216 k-points, spin-polarised): 58 s on 16 vCPUs (Intel Xeon).", "Together these used 33 vCPU-minutes."]}}